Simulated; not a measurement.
{"formula": "(TeCl3)(AsF6)", "space_group": "P2_1/c", "property": "electric field gradients and quadrupole couplings", "method": {"name": "r²SCAN+rVV10", "program": "dft", "known_error": "In our tests on 74 crystals, 83 quadrupole couplings of various elements lay typically 10% from the measured ones, and within 25% four times in five, though small ones can be far off."}, "notes": ["The gradients are for atoms at rest. Vzz is the tensor's principal value of largest size. A coupling is the size of eQVzz/h, for the isotope's tabulated quadrupole moment Q (Stone, IAEA, INDC(NDS)-0833, 2021). A site's number counts its element's sites in the structure's order.", "Spin–orbit coupling is left out, which can move the gradients at and beside Te. In our tests it moved some heavy elements' by next to nothing, and Bi's in Bi₂Se₃ by over half.", "The remaining notes are on the crystal's structure and ground state.", "In a crystal of molecules, the gap in r²SCAN+rVV10 was typically 35 to 45% narrower than by G₀W₀ in our tests.", "With spin–orbit coupling a gap in r²SCAN+rVV10 is usually too narrow, so it needn't be nearer the real one than the gap without."], "caution": "The crystal's structure or ground state is in some doubt; see the notes after the results.", "structure": {"cell": {"a": 8.457, "b": 9.795, "c": 11.466, "beta": 119.5}, "sites": [["As", "4e", 0.1048, 0.2079, 0.2231], ["Te", "4e", 0.2521, 0.6382, 0.6877], ["Cl", "4e", 0.2429, 0.6366, 0.1329], ["Cl", "4e", 0.4074, 0.5626, 0.5821], ["Cl", "4e", 0.5035, 0.6546, 0.8965], ["F", "4e", 0.0292, 0.1251, 0.0664], ["F", "4e", 0.0583, 0.0577, 0.2806], ["F", "4e", 0.1207, 0.7385, 0.835], ["F", "4e", 0.1489, 0.1487, 0.6591], ["F", "4e", 0.1701, 0.2136, 0.8745], ["F", "4e", 0.3222, 0.1441, 0.2743]], "relaxed_in": "r²SCAN+rVV10", "starting_structure": "a calculated one from the Materials Project"}, "values": {"sites": {"As": {"Vzz_1e21_V_per_m2": -4.23, "asymmetry": 0.43, "isotope": "75As", "quadrupole_coupling_size_MHz": 31.8, "highest_NQR_line_MHz": 16.4}, "Te": {"Vzz_1e21_V_per_m2": -37.0, "asymmetry": 0.11}, "Cl1": {"Vzz_1e21_V_per_m2": 30.5, "asymmetry": 0.01, "Vzz_axis": "towards a neighbouring Te", "isotope": "35Cl", "quadrupole_coupling_size_MHz": 60.3, "highest_NQR_line_MHz": 30.1}, "Cl2": {"Vzz_1e21_V_per_m2": 29.1, "asymmetry": 0.02, "Vzz_axis": "towards a neighbouring Te", "isotope": "35Cl", "quadrupole_coupling_size_MHz": 57.6, "highest_NQR_line_MHz": 28.8}, "Cl3": {"Vzz_1e21_V_per_m2": 30.0, "asymmetry": 0.04, "Vzz_axis": "towards a neighbouring Te", "isotope": "35Cl", "quadrupole_coupling_size_MHz": 59.2, "highest_NQR_line_MHz": 29.6}, "F1": {"Vzz_1e21_V_per_m2": 18.2, "asymmetry": 0.2}, "F2": {"Vzz_1e21_V_per_m2": 19.7, "asymmetry": 0.07}, "F3": {"Vzz_1e21_V_per_m2": 18.4, "asymmetry": 0.21}, "F4": {"Vzz_1e21_V_per_m2": 21.2, "asymmetry": 0.02}, "F5": {"Vzz_1e21_V_per_m2": 19.9, "asymmetry": 0.09}, "F6": {"Vzz_1e21_V_per_m2": 18.5, "asymmetry": 0.17}}}, "ground_state": {"method": "r²SCAN+rVV10", "program": "dft", "energy_above_hull_meV_per_atom": 0, "magnetic_order": "none"}, "notes_on_the_results": {"notes": ["By Löwdin's projections, Cl1's p orbital along the axis of Vzz holds 1.38 electrons, and the two across it 1.92 each on average; Cl2's p orbital along the axis of Vzz holds 1.42 electrons, and the two across it 1.92 each on average; Cl3's p orbital along the axis of Vzz holds 1.39 electrons, and the two across it 1.92 each on average. These counts move charge from anions to cations, so they compare only between sites with like neighbours, and to about 0.03 electron. In our tests such counts followed large changes of a gradient, but not always those of about 10%.", "The remaining notes are on the crystal's structure and ground state.", "The ground state's band edges weren't searched for again with spin–orbit coupling, so its gap with that may be too wide."]}, "run_times": {"this_property": ["r²SCAN+rVV10 single point with electric field gradients (44 atoms, 48 k-points): 31 s on 16 vCPUs (Intel Xeon).", "r²SCAN+rVV10 single point (44 atoms, 48 k-points): 26 s on 16 vCPUs (AMD EPYC).", "Together these used 15 vCPU-minutes."]}}